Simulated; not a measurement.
{"formula": "GdAs", "space_group": "Fm-3m", "property": "the gap and the moments in HISS, a hybrid with two range separations", "method": {"name": "a middle-range hybrid, starting from the crystal as relaxed in r²SCAN+rVV10", "program": "dft", "run_in": "HISS", "in_general": "HISS has exact exchange only at middle range (Lucero et al., 2012). Spin–orbit coupling and zero-point motion are left out. Allowing for those, in our tests it usually beat HSE06 in main-group semiconductors above 1.5 eV (tetrahedral ones mostly within 0.3), copper and silver halides, and wide-gap ionic crystals, though there it stays too narrow. Narrower gaps were too wide, and transition-metal oxides' by up to 3 eV. The DFT code gives the levels and the moments, and our own scripts find the band edges among them.", "caveats": ["The run keeps the crystal's symmetry, so it could miss a gap that needs orbitals or charges to order.", "The authors of HISS fitted its three parameters partly to the band gaps of a small set of solids, and this crystal may have been among them."]}, "notes": ["The DFT code calculated the crystal as relaxed in r²SCAN+rVV10, with no atom moved and in its magnetic order, in HISS, which has exact exchange only at middle range, on PBE: at most 36%, where two electrons are 0.8 Å apart, and none where they meet or are far apart."], "values": {"band_gap_by_HISS_in_eV": 0, "excess_of_the_least_direct_gap_over_the_band_gap_by_HISS_in_eV": null}, "structure": {"cell": {"a": 5.862}, "sites": [["Gd", "4a", 0, 0, 0], ["As", "4b", 0.5, 0.5, 0.5]], "relaxed_in": "r²SCAN+rVV10", "starting_structure": "a measured one from the Crystallography Open Database"}, "notes_on_the_results": {"notes": ["Band gap (HISS): none, as the valence and conduction bands overlap, by at least 0.32 eV. The run keeps the crystal's symmetry, so it could miss a gap that needs orbitals or charges to order.", "Band gap (r²SCAN+rVV10): none, as the valence and conduction bands overlap, by at least 0.48 eV. The density of states at the Fermi level, averaged over about 0.1 eV, is 0.08 per eV per atom.", "Moments in HISS: Gd 7.04 (7.03 before) μB, with a net moment of 0.00 μB per formula unit. This run's coarser k-mesh can itself move a metal's moments by about 0.05 μB."]}, "run_times": {"this_calculation": ["HISS single point with band energies, 2 runs (4 atoms, 196 k-points, bands at 1 k-point, spin-polarised): 44 to 78 s each on 16 vCPUs.", "PBEsol+U single point, 2 runs (4 atoms, 36 k-points, spin-polarised): 4 s each on 4 vCPUs (AMD EPYC).", "PBEsol+U search for the lowest filling of the orbitals (4 atoms, 36 k-points, spin-polarised, light settings): 2 s on 4 vCPUs (AMD EPYC).", "Together these used 33 vCPU-minutes."]}}